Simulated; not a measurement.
{"formula": "ZnO", "crystal": "ZnO", "space_group": "P6_3mc", "property": "how much a point defect lowers the lattice thermal conductivity", "of": {"defect": "Sr on Zn's site", "site": "2b (0.3333, 0.6667, -0.0003)", "charge": 0, "unpaired_electrons": 0, "guest's_distance_from_that_site_in_r²SCAN_Å": 0.03, "masses_amu": {"Sr": 87.6, "Zn": 65.4}, "1e20_per_cm3_as_percent_of_the_atoms": 0.12}, "series": ["Defects on Zn's site in ZnO, at a charge of 0, as scatterers of heat", "Sr on Zn's site in ZnO, at each charge, as a scatterer of heat", "Sr on Zn's site in different crystals, at a charge of 0, as a scatterer of heat"], "method": {"programs": "VASP 6.6.1 for the forces, phono3py 4.13 for three-phonon scattering and the Boltzmann equation, FourPhonon 1.3 for four-phonon scattering, and our own scripts for the sum over the three lowest branches, isotope scattering (by Tamura's formula), relaxations, force constants and T-matrix", "steps": ["The defect's spin and starting structure were taken from a separate search of ours in VASP, among several structures. By that search's energies in r²SCAN, set against HSE06's band edges, this is its stable charge for Fermi levels from 0 to 2.54 eV above the valence-band top, in a gap of 2.54 eV.", "It was relaxed in r²SCAN in supercells of 72 and 192 sites, and from r²SCAN's structure in HSE06 and in PBEsol in 72, each at that method's own lattice constants. Since one k-point can distort a defect in the small supercell, r²SCAN relaxed it there with 3 symmetric ones, and the force that one alone then leaves was taken out of the other two methods' relaxations. Its distances and stretching constants are given for the large supercell in r²SCAN, and for the small one in the other two.", "In each of those, force constants were calculated for the guest and its first neighbours, and for any far-moved or spin-bearing atoms and their neighbours, by moves of ±0.02 Å, with symmetry used for equivalent atoms. In r²SCAN's small supercell that was done for the nearest 18 atoms, out to about the second neighbours, and every method takes the outer ones' part from there. HSE06 and PBEsol take the change from the small supercell to the large one from r²SCAN. Further out, to about 9 Å, the change in the force constants comes from the defect's strain and the pure crystal's third-order constants.", "Each phonon's rate of scattering is the T-matrix's, which holds to all orders for one defect in an endless crystal (after Mingo and others, 2010). It's averaged over the defect's orientations, multiplied by the concentration, and added to the phonon's other rates. A rate that is given for a frequency is a weighted mean over the phonons within about 12% of it, each scaled to it as the fourth power (or within about 20% and as the square, for the pure crystal's). So near a sharp resonance it can be far from the rate at that very frequency. Mass and bonds interfere, so their separate parts don't add up to the whole. A resonance here is a frequency at which one scattering channel's phase shift rises through an odd multiple of π/2, where that channel scatters as strongly as it can. It may be sharp or very broad, and is counted only if the shift goes on by at least 0.1π before it falls back. The shifts are found with the crystal's spectrum smoothed over about 0.2% of its highest frequency, so a resonance that needs a sharper feature of that spectrum, such as a flat band's edge, isn't counted. In 200 tests on coarser grids of frequencies and wavevectors, 96% gave the same result within 3%. In the others the lowest resonance moved by up to 60%, or was found on only one grid.", "The pure crystal was relaxed in each method, at 0 K and with no thermal expansion. HSE06's was relaxed in r²SCAN with the hybrid's change in the forces and stress added, as found in a supercell of 72 atoms.", "Its harmonic force constants come from moving each atom by ±0.02 Å, in r²SCAN in a supercell of 192 atoms. HSE06's and PBEsol's are those, plus the method's own difference from r²SCAN in 72 atoms. Each supercell has one k-point, away from Γ, and a cutoff of 420 eV. The dipoles' long-range part has VASP's Born charges in PBEsol, and the electronic permittivity in r²SCAN from our DFT code. It's multiplied by 1.09 in HSE06 and 0.88 in PBEsol, as fitted to their distant force constants.", "Its third- and fourth-order constants were fitted to the forces in small, randomly shaken supercells, in r²SCAN and in PBEsol. HSE06 has no fit of its own. It takes r²SCAN's, with the third order multiplied by 0.94, the ratio of the two methods' cubic forces in one shaken supercell.", "The conductivity is the lattice's alone, with three-phonon, four-phonon and natural isotope scattering, and is a mean over directions unless one is named. Relaxation times were summed over a mesh of 10,625 wavevectors, except in the three lowest branches, which our own script summed over 6,000 distinct ones that crowd towards Γ. There the three- and four-phonon rates are interpolated, with the three-phonon ones near Γ calculated on meshes two and four times as fine. For longer waves than were calculated, both are taken to fall as the square of the frequency. What the full solution of the Boltzmann equation adds to the relaxation times' result was taken from a mesh of 2,025 wavevectors, and the tunnelling between branches was added."], "known_error": "This method missed our pass mark against measurements at 300 K. For 11 impurities that give few free carriers, r²SCAN's added thermal resistivity is typically off by a factor of 1.6, either way, where the mark was 1.5. The worst three are off by 2.5 to 3, and the conductivity itself typically by 22%. Of 21 pairs of their samples that differ clearly, 15 are in the right order. A twelfth impurity gave no result. No oxide is in that check. The change in the force constants is cut off beyond the nearest atoms, in every method alike. Against r²SCAN's own forces for a frozen sound wave, on ten dopants, that put the bonds' part of the scattering off by about 10% in the middle of the acoustic band, and by a typical factor of 1.5 (2.7 at worst) at the lowest frequencies tested, either way. Against published calculations of 12 defects, r²SCAN's added resistivity is within 40% for nine. For three shallow dopants it's about two to four times smaller than theirs, which we haven't explained."}, "results": {"r²SCAN": {"mean_conductivity_at_300_K_W_per_m_K": {"pure": 45.6, "1e17 per cm³": 45.5, "1e18 per cm³": 44.9, "1e19 per cm³": 40.5, "1e20 per cm³": 27.6, "1e21 per cm³": 11.9}, "defects_per_cm3_that_lower_it_by": {"a tenth": 8.7e+18, "half": 2e+20}, "with_1e20_defects_per_cm3": {"fall_at_300_K_percent": 39, "added_thermal_resistivity_at_300_K_m_K_per_kW": 14, "conductivity_at_300_K_with_part_of_the_scattering_W_per_m_K": {"the change of mass alone": 43.8, "the change of the bonds alone": 29.0}, "other_conductivities_W_per_m_K": {"across c, at 300 K": {"pure": 44.1, "with_defects": 26.9}, "along c, at 300 K": {"pure": 48.6, "with_defects": 29.0}, "at 200 K": {"pure": 77.9, "with_defects": 39.0}, "at 400 K": {"pure": 31.5, "with_defects": 21.2}, "at 600 K": {"pure": 18.9, "with_defects": 14.3}, "with boundaries that limit free paths to 20 nm, at 300 K": {"pure": 11.0, "with_defects": 9.32}, "with boundaries that limit free paths to 100 nm, at 300 K": {"pure": 22.2, "with_defects": 16.0}, "with boundaries that limit free paths to 1000 nm, at 300 K": {"pure": 36.3, "with_defects": 22.3}}, "below_which_half_of_the_heat_is_carried_by_relaxation_times_at_300_K": {"frequency_THz": {"pure": 2.4}, "free_path_nm": {"pure": 98}}, "mean_scattering_rates_of_phonons_at_300_K_per_ns": {"1.5 THz": {"by_the_defects": 34, "by_their_mass_alone": 0.13, "by_their_bonds_alone": 19, "in_the_pure_crystal": 14}, "2 THz": {"by_the_defects": 130, "by_their_mass_alone": 0.57, "by_their_bonds_alone": 110, "in_the_pure_crystal": 22}, "3 THz": {"by_the_defects": 49, "by_their_mass_alone": 6.6, "by_their_bonds_alone": 49, "in_the_pure_crystal": 72}, "4 THz": {"by_the_defects": 30, "by_their_mass_alone": 5.9, "by_their_bonds_alone": 26, "in_the_pure_crystal": 120}}}, "lowest_resonance": {"frequency_THz": 1.8}, "the_guest's_neighbours": [{"to": "3 O", "distance_Å": 2.31, "stretching_constant_eV_per_Å2": 6.8}, {"to": "1 O", "distance_Å": 2.34, "stretching_constant_eV_per_Å2": 5.7}], "Zn's_neighbours_in_the_pure_crystal": [{"to": "3 O", "distance_Å": 1.97, "stretching_constant_eV_per_Å2": 6.0}, {"to": "1 O", "distance_Å": 1.98, "stretching_constant_eV_per_Å2": 5.6}], "principal_stiffnesses_against_moving_that_atom_alone_eV_per_Å2": {"Sr": [10.8, 12.6, 12.6], "Zn in the pure crystal": [10.8, 11.5, 11.5]}}, "HSE06": {"mean_conductivity_at_300_K_W_per_m_K": {"pure": 51.5, "1e17 per cm³": 51.5, "1e18 per cm³": 50.8, "1e19 per cm³": 45.9, "1e20 per cm³": 31.4, "1e21 per cm³": 14.0}, "defects_per_cm3_that_lower_it_by": {"a tenth": 8.7e+18, "half": 2e+20}, "with_1e20_defects_per_cm3": {"fall_at_300_K_percent": 39, "added_thermal_resistivity_at_300_K_m_K_per_kW": 12, "conductivity_at_300_K_with_part_of_the_scattering_W_per_m_K": {"the change of mass alone": 49.5, "the change of the bonds alone": 33.3}, "other_conductivities_W_per_m_K": {"across c, at 300 K": {"pure": 50.4, "with_defects": 31.1}, "along c, at 300 K": {"pure": 53.7, "with_defects": 31.9}, "at 200 K": {"pure": 88.8, "with_defects": 45.3}, "at 400 K": {"pure": 35.4, "with_defects": 23.9}, "at 600 K": {"pure": 21.1, "with_defects": 16.0}, "with boundaries that limit free paths to 20 nm, at 300 K": {"pure": 11.0, "with_defects": 9.33}, "with boundaries that limit free paths to 100 nm, at 300 K": {"pure": 22.6, "with_defects": 16.3}, "with boundaries that limit free paths to 1000 nm, at 300 K": {"pure": 39.1, "with_defects": 23.9}}, "below_which_half_of_the_heat_is_carried_by_relaxation_times_at_300_K": {"frequency_THz": {"pure": 2.3}, "free_path_nm": {"pure": 140}}, "mean_scattering_rates_of_phonons_at_300_K_per_ns": {"1.5 THz": {"by_the_defects": 16, "by_their_mass_alone": 0.11, "by_their_bonds_alone": 9.6, "in_the_pure_crystal": 11}, "2 THz": {"by_the_defects": 120, "by_their_mass_alone": 0.47, "by_their_bonds_alone": 70, "in_the_pure_crystal": 18}, "3 THz": {"by_the_defects": 49, "by_their_mass_alone": 6.9, "by_their_bonds_alone": 51, "in_the_pure_crystal": 66}, "4 THz": {"by_the_defects": 34, "by_their_mass_alone": 6.7, "by_their_bonds_alone": 30, "in_the_pure_crystal": 130}}}, "lowest_resonance": {"frequency_THz": 2.0}, "the_guest's_neighbours": [{"to": "3 O", "distance_Å": 2.28, "stretching_constant_eV_per_Å2": 7.3}, {"to": "1 O", "distance_Å": 2.33, "stretching_constant_eV_per_Å2": 5.8}], "Zn's_neighbours_in_the_pure_crystal": [{"to": "3 O", "distance_Å": 1.98, "stretching_constant_eV_per_Å2": 5.6}, {"to": "1 O", "distance_Å": 1.99, "stretching_constant_eV_per_Å2": 5.2}], "principal_stiffnesses_against_moving_that_atom_alone_eV_per_Å2": {"Sr": [10.8, 12.8, 12.8], "Zn in the pure crystal": [10.6, 11.4, 11.4]}}, "PBEsol": {"mean_conductivity_at_300_K_W_per_m_K": {"pure": 44.0, "1e17 per cm³": 43.9, "1e18 per cm³": 43.3, "1e19 per cm³": 39.3, "1e20 per cm³": 27.2, "1e21 per cm³": 12.2}, "defects_per_cm3_that_lower_it_by": {"a tenth": 9.2e+18, "half": 2.2e+20}, "with_1e20_defects_per_cm3": {"fall_at_300_K_percent": 38, "added_thermal_resistivity_at_300_K_m_K_per_kW": 14, "conductivity_at_300_K_with_part_of_the_scattering_W_per_m_K": {"the change of mass alone": 42.2, "the change of the bonds alone": 28.7}, "other_conductivities_W_per_m_K": {"across c, at 300 K": {"pure": 42.8, "with_defects": 26.7}, "along c, at 300 K": {"pure": 46.3, "with_defects": 28.2}, "at 200 K": {"pure": 75.2, "with_defects": 38.9}, "at 400 K": {"pure": 30.4, "with_defects": 20.8}, "at 600 K": {"pure": 17.9, "with_defects": 13.8}, "with boundaries that limit free paths to 20 nm, at 300 K": {"pure": 10.4, "with_defects": 8.81}, "with boundaries that limit free paths to 100 nm, at 300 K": {"pure": 20.8, "with_defects": 15.2}, "with boundaries that limit free paths to 1000 nm, at 300 K": {"pure": 34.5, "with_defects": 21.7}}, "below_which_half_of_the_heat_is_carried_by_relaxation_times_at_300_K": {"frequency_THz": {"pure": 2.2}, "free_path_nm": {"pure": 110}}, "mean_scattering_rates_of_phonons_at_300_K_per_ns": {"1.5 THz": {"by_the_defects": 33, "by_their_mass_alone": 0.14, "by_their_bonds_alone": 17, "in_the_pure_crystal": 13}, "2 THz": {"by_the_defects": 110, "by_their_mass_alone": 0.65, "by_their_bonds_alone": 95, "in_the_pure_crystal": 22}, "3 THz": {"by_the_defects": 46, "by_their_mass_alone": 6.5, "by_their_bonds_alone": 44, "in_the_pure_crystal": 77}, "4 THz": {"by_the_defects": 24, "by_their_mass_alone": 5.4, "by_their_bonds_alone": 21, "in_the_pure_crystal": 120}}}, "lowest_resonance": {"frequency_THz": 1.8}, "the_guest's_neighbours": [{"to": "3 O", "distance_Å": 2.28, "stretching_constant_eV_per_Å2": 7.1}, {"to": "1 O", "distance_Å": 2.33, "stretching_constant_eV_per_Å2": 5.8}], "Zn's_neighbours_in_the_pure_crystal": [{"to": "4 O", "distance_Å": 1.97, "stretching_constant_eV_per_Å2": 5.6}], "principal_stiffnesses_against_moving_that_atom_alone_eV_per_Å2": {"Sr": [10.5, 12.2, 12.2], "Zn in the pure crystal": [10.4, 10.9, 10.9]}}}, "agreement": "At 300 K, 1e20 of these defects per cm³ lower the mean conductivity by 39% in r²SCAN, 39% in HSE06 and 38% in PBEsol. So the methods agree closely on the added resistivity, whose largest value is 1.15 times the smallest. Beside that of the Zn that it replaces, the guest's mean stiffness is 6% higher in r²SCAN, 9% higher in HSE06 and 9% higher in PBEsol. In every method the change of the bonds alone scatters more than that of mass. The lowest resonance is at 1.8 THz in r²SCAN, 2.0 THz in HSE06 and 1.8 THz in PBEsol.", "structure": {"host": {"cell_in_Å": {"r²SCAN": {"a": 3.241, "c": 5.22}, "HSE06": {"a": 3.255, "c": 5.244}, "PBEsol": {"a": 3.236, "c": 5.225}}, "sites_in_r²SCAN": [["Zn", "2b", 0.3333, 0.6667, -0.0003], ["O", "2b", 0.3333, 0.6667, 0.3793]], "starting_structure": "a measured one from the Crystallography Open Database"}, "the_guest's_place_in_r²SCAN_as_fractions_of_the_cell": [0.333, 0.667, 0.994], "nearby_atoms_in_r²SCAN_in_Å_from_the_guest_with_x_along_a_and_y_in_the_plane_of_a_and_b": [["Sr", 0.0, 0.0, 0.0], ["O", 1.9, -1.1, -0.71], ["O", 0.0, 2.19, -0.71], ["O", -1.9, -1.1, -0.71], ["O", 0.0, 0.0, 2.34], ["O", 0.0, 0.0, -3.11], ["Zn", 1.69, -0.97, -2.65], ["Zn", 0.0, 1.95, -2.65], ["Zn", -1.69, -0.98, -2.65], ["Zn", -1.65, 2.89, 0.03], ["Zn", 1.68, -2.87, 0.03], ["Zn", 3.33, -0.01, 0.03], ["Zn", 1.65, 2.89, 0.03], ["Zn", -3.33, -0.01, 0.03], ["Zn", -1.68, -2.87, 0.03], ["Zn", 1.66, -0.96, 2.74], ["Zn", 0.0, 1.91, 2.74], ["Zn", -1.66, -0.96, 2.74]]}, "notes": {"on all the methods": ["These values are for this defect alone, spread at random, with no clusters or precipitates. The higher concentrations may be far more than the crystal can dissolve.", "Spin–orbit coupling is left out.", "In r²SCAN, the added resistivity at 1e20 per cm³ changes by 3.9% without the finest mesh of wavevectors, by relaxation times, and by 0.21% if the second neighbours' own force constants come from the strain alone.", "The pure crystal's own force constants and scattering rates were calculated once beforehand, in 715 core-hours, which the runs below leave out."]}, "run_times": ["r²SCAN relaxation in VASP, 4 runs (72 to 192 atoms): 495 to 4,155 s each on 32 vCPUs (AMD EPYC).", "r²SCAN relaxation in VASP (72 atoms): 149 s on 16 vCPUs (AMD EPYC).", "r²SCAN force constants in VASP, 2 runs (72 atoms): 1,713 to 3,756 s each on 16 vCPUs (AMD EPYC, Intel Xeon).", "the change in the force constants, and the supercell's stability, 8 runs: 1 to 2 s each on 4 vCPUs (AMD EPYC).", "r²SCAN force constants in VASP, 3 runs (192 atoms): 3,681 to 5,109 s each on 32 vCPUs (AMD EPYC, Intel Xeon).", "the T-matrix, and the Boltzmann equation in phono3py, 3 runs: 226 to 253 s each on 16 vCPUs (AMD EPYC).", "the scattering's phase shifts, for any resonances, 3 runs: 57 to 72 s each on 16 vCPUs (AMD EPYC, Intel Xeon).", "HSE06 relaxation in VASP (72 atoms): 1,278 s on 32 vCPUs (AMD EPYC).", "HSE06 force constants in VASP, 4 runs (72 atoms): 1,745 to 2,046 s each on 32 vCPUs (AMD EPYC, Intel Xeon).", "PBEsol relaxation in VASP (72 atoms): 244 s on 16 vCPUs (Intel Xeon).", "PBEsol force constants in VASP (72 atoms): 1,239 s on 16 vCPUs (AMD EPYC)."]}